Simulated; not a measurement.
{"formula": "ZrTiBr6", "space_group": "P-1", "property": "band gap", "method": {"name": "HSE06, without phonons or spin–orbit coupling", "program": "dft", "known_error": "In our tests on 44 magnetic insulators of 3d metals, HSE06 missed the measured gap, mostly an edge of absorption, by 0.7 eV on average, and was usually too wide."}, "notes": ["The least direct gap is taken within one spin.", "HSE06 can hold up moments and open a false gap in a compound that is really a metal, as many with one d electron or a mixed valence are.", "Coordinates of k are in the reciprocal axes of the conventional cell.", "The remaining notes are on the crystal's structure and ground state.", "The crystal's structure is within 0.1 Å of space group C2/m.", "r²SCAN+U+rVV10 can choose the wrong magnetic order, or give one to a crystal that really has none.", "With a U, an order of the d orbitals can distort a crystal far more than it really does."], "values": {"band_gap_eV": 1.54, "gap_type": "between opposite spins", "valence_top_at": "zone-boundary point k = (0, 0, 0.5)", "conduction_bottom_at": "zone-boundary point k = (0.5, 0.5, 0.5)", "least_direct_gap_eV": 1.58, "least_direct_gap_at": "zone-boundary point k = (0.5, 0.5, 0.5)", "sizes_of_the_largest_moments_within_atomic_spheres_μB": {"Ti": 1.38}}, "structure": {"cell": {"a": 6.633, "b": 9.222, "c": 9.238, "alpha": 76.96, "beta": 68.97, "gamma": 68.97}, "sites": [["Zr", "2i", 0.2446, 0.7516, 0.7486], ["Ti", "1a", 0, 0, 0], ["Ti", "1h", 0.5, 0.5, 0.5], ["Br", "2i", 0.0344, 0.9661, 0.2873], ["Br", "2i", 0.0356, 0.2849, 0.9671], ["Br", "2i", 0.0514, 0.6267, 0.6269], ["Br", "2i", 0.4436, 0.874, 0.8722], ["Br", "2i", 0.4689, 0.2138, 0.5337], ["Br", "2i", 0.4702, 0.5323, 0.214]], "relaxed_in": "r²SCAN+U+rVV10 (U = 1.4 eV on Ti)", "starting_structure": "a calculated one from the Open Quantum Materials Database"}, "ground_state": {"method": "r²SCAN+U+rVV10", "program": "dft", "energy_above_hull_meV_per_atom": 0, "band_gap_eV": 1.15, "magnetic_order": "ferrimagnetic"}, "notes_on_the_results": {"notes": ["The valence top is in the spin of the negative moments, and the conduction bottom in the other.", "The remaining notes are on the crystal's structure and ground state.", "The crystal's relaxation began in space group P-31m with 8 atoms in the primitive cell, and didn't keep that symmetry.", "Its opposed Ti moments are equal, as in an antiferromagnet, and it counts as ferrimagnetic only because no symmetry relates their sites."]}, "run_times": {"this_property": ["HSE06 single point with band energies, 2 runs (16 atoms, 18 k-points, bands at 9 k-points, spin-polarised): 1.8 to 1.9 min each on 16 vCPUs (Intel Xeon).", "PBEsol+U single point, 2 runs (16 atoms, 8 k-points, spin-polarised): 14 to 27 s each on 4 vCPUs (Intel Xeon).", "PBEsol+U search for the lowest filling of the orbitals (16 atoms, 8 k-points, spin-polarised, light settings): 2.1 min on 4 vCPUs (Intel Xeon).", "Together these used 71 vCPU-minutes."]}}